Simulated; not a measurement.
{"formula": "LaMg2", "space_group": "P6/mmm", "property": "electric field gradients and quadrupole couplings", "method": {"name": "r²SCAN", "program": "dft", "known_error": "In our tests on 74 crystals, 83 quadrupole couplings of various elements lay typically 10% from the measured ones, and within 25% four times in five, though small ones can be far off."}, "notes": ["The gradients are for atoms at rest. Vzz is the tensor's principal value of largest size. A coupling is the size of eQVzz/h, for the isotope's tabulated quadrupole moment Q (Stone, IAEA, INDC(NDS)-0833, 2021)."], "caution": "Some of these results are doubtful; see the notes after them.", "values": {"sites": {"La": {"Vzz_1e21_V_per_m2": 18.2, "asymmetry": 0.0, "Vzz_axis": "along c (towards a neighbouring La)", "isotope": "139La", "quadrupole_coupling_size_MHz": 90.7, "highest_NQR_line_MHz": 19.4}, "Mg": {"Vzz_1e21_V_per_m2": 0.73, "asymmetry": 0.0, "isotope": "25Mg", "quadrupole_coupling_size_MHz": 3.51, "highest_NQR_line_MHz": 1.05}}}, "structure": {"cell": {"a": 5.388, "c": 3.395}, "sites": [["La", "1a", 0, 0, 0], ["Mg", "2d", "1/3", "2/3", 0.5]], "relaxed_in": "r²SCAN", "starting_structure": "a calculated one from the Alexandria database"}, "ground_state": {"method": "r²SCAN", "program": "dft", "energy_above_hull_meV_per_atom": 32, "magnetic_order": "none"}, "notes_on_the_results": {"notes": ["At Mg, a coarser mesh of k-points may change the gradient by up to a quarter, or by 0.04 × 10²¹ V/m² where it is small.", "The remaining notes are on the crystal's structure and ground state.", "The crystal lies 32 meV per atom above another structure of this formula, a measured one (COD 2206344) in space group Fd-3m."]}, "run_times": {"this_property": ["r²SCAN single point with electric field gradients (3 atoms, 14,553 k-points): 11 s on 16 vCPUs (Intel Xeon).", "r²SCAN single point with electric field gradients (3 atoms, 5,400 k-points): 18 s on 4 vCPUs (Intel Xeon).", "Together these used 4.1 vCPU-minutes."]}}